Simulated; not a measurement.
{"material": "Fm-3m NiSi₂(110) on Pbcn W₂C(010)", "family": "joints between two conductors", "design": {"substrate": "W2C", "film": "NiSi2", "fit": 1}, "method": "One abrupt interface between two stoichiometric slabs in vacuum, at 0 K, with the film strained to the substrate. Indices are on the axes of each space group's standard setting. Each crystal was relaxed beforehand in r²SCAN+rVV10 in VASP. The learned potential PET-MAD ranked its faces and endings, and with D3 chose the arrangement, and but for magnetic metals and some other magnets set the film's thinning and inner displacements and each slab's far face, which DFT holds as they are. r²SCAN+rVV10 in our DFT code (PAW, 480 eV, dipole correction) relaxed up to 6 Å on each side of the interface, and the same atoms of each slab alone, for up to three pairs of endings. The values are those of the pair with the highest work of separation less the cost of its two cuts, which is the potential's less what the bare slabs gain in DFT.", "check_against_measurements": {"summary": "The works were compared with published values for 30 pairs. The 6 pairs of solid elements, whose values rest on estimated surface energies, were 0.27 J/m² off (root mean square), but the 24 of a metal on a carbide, nitride or boride, mostly measured as liquid drops and then raised by 28% (the median by which the solid metals' calculated surface energies exceed their liquids' measured surface tensions), were 1.3 J/m² too high on average, and their differences hardly beat predicting none (1.15 against 1.26 J/m²). The work functions of 41 faces, nearly all of elements, were 0.31 eV off, and 0.11 eV too low on average. Works between other compounds, and the distance, are unchecked. About a fifth of the library was added after this comparison: most of its magnets, ordered alloys and semimetals, every crystal of over 24 atoms, and those with Pr, Nd or a noble gas.", "properties": {"work of separation": {"bar": "missed, with an error in a change of 1.18 J/m², against a bar of 0.45 and 1.44 for predicting no change", "least_change_taken_as_resolved": "1.45 J/m²"}, "contact potential": {"bar": "missed, with an error in a change of 0.41 eV, against a bar of 0.30 and 0.82 for predicting no change", "least_change_taken_as_resolved": "0.45 eV"}}}, "warnings": ["Nothing tests how far the two crystals would react in time, or whether this interface could be grown. Other faces, endings or oxygen contents can give very different values."], "substrate": {"formula": "W2C", "space_group": "Pbcn", "lattice_lengths_A": [4.705, 6.063, 5.194], "face": "(010)", "cells_in_the_ending": 1, "outer_planes_before_relaxing": "W₂C, W₂C at 1.6 Å", "on_the_relaxed_bare_face": "each element's outermost atom lies at a depth of 0.0 Å for C and 0.3 Å for W", "bare_work_function_eV": 4.74}, "film": {"formula": "NiSi2", "space_group": "Fm-3m", "lattice_lengths_A": [5.375, 5.375, 5.375], "face": "(110)", "cells_in_the_ending": 1, "outer_planes_before_relaxing": "NiSi₂, NiSi₂ at 1.9 Å", "on_the_relaxed_bare_face": "each element's outermost atom lies at a depth of 0.0 Å for Si and 0.1 Å for Ni", "note": "The lattice lengths are the unstrained crystal's, and the bare levels the strained film's.", "bare_work_function_eV": 4.63}, "fit": "5 cells of NiSi₂(110) on 4 of W₂C(010), with [001] along [001], in 97.7 Å² and 201 atoms; the film is strained by −1.0% and −3.4% in the plane and +2.1% along its normal", "values": {"work_of_separation_J_per_m2": 3.7, "shortest_distance_across_A": 2.02, "contact_potential_eV": -0.11}, "standard_errors": {"work_of_separation_J_per_m2": 0.11, "contact_potential_eV": 0.16, "shortest_distance_across_A": 0.03}, "definitions": {"work_of_separation_J_per_m2": "The energy to part the interface into two relaxed slabs, with the film still strained.", "shortest_distance_across_A": "The shortest distance between an atom of the substrate and one of the film.", "contact_potential_eV": "The film's work function less the substrate's, on the bare faces that join.", "standard_errors": "Rough allowances for tied endings, a field in a slab, charge in r²SCAN's bands or a semimetal's gap on the k-mesh. They aren't statistical, and leave out the method's own error."}, "search": ["the learned potential PET-MAD, with D3's dispersion, relaxed 32 placings of 2 pairs of endings, and has a work of separation of 3.68 J/m² for this one", "W₂C ends, before relaxing and in one cell of its face, in W₂C, W₂C at 1.6 Å", "NiSi₂ ends, before relaxing and in one cell of its face, in NiSi₂, NiSi₂ at 1.9 Å"], "other_endings": ["in the same DFT with W₂C ending in W₂C, W₂C at 1.5 Å, which ranks 0.22 J/m² behind: contact potential +0.20 eV and work of separation 3.49 J/m², with a bare work function of 4.43 eV for W₂C and Si–C nearest across (its joined cell's furthest atom, of Si, moved 1.27 Å; less sure, for a rearranged joined cell)", "another pair of endings ties with the first, in this ranking or in the potential's alone, so its values could have come first"], "bonding": "shortest distance across 2.02 Å (Ni–C, the film's atom first); contacts within 1.17 times their covalent radii and 0.7 Å of both atoms' shortest: Ni–C 3.1 per nm² at 2.02–2.12 Å, Si–C 1.0 per nm² at 2.02 Å, Si–W 17.4 per nm² at 2.43–2.99 Å, Ni–W 5.1 per nm² at 2.60–3.08 Å", "structure": {"cell_A": [[0.0, 5.194, 0.0], [-18.819, 0.0, 0.0], [0.0, 0.0, 38.4]], "symbols": "C W W W W C C W W W W C C W W W W C C W W W W C C W W W W C C W W W W C C W W W W C C W W W W C C W W W W C C W W W W C C W W W W C C W W W W C C W W W W C C W W W W C C W W W W C C W W W W C Ni Si Si Ni Si Si Ni Si Si Ni Si Si Ni Si Si Ni Si Si Ni Si Si Ni Si Si Ni Si Si Ni Si Si Ni Si Si Ni Si Si Ni Si Si Ni Si Si Ni Si Si Ni Si Si Ni Si Si Ni Si Si Ni Si Si Ni Si Si Ni Si Si Ni Si Si Ni Si Si Ni Si Si Ni Si Si Ni Si Si Ni Si Si Ni Si Si Ni Si Si Ni Si Si Ni Si Si Ni Si Si Ni Si Si Ni Si Si Ni Si Si", "substrate_atoms": 96, "positions_from_the_learned_potential_A": [[-11.77, 3.9, 7.0], [-12.74, 2.19, 7.29], [-10.77, 0.4, 7.28], [-12.92, 4.77, 8.63], [-10.6, 3.01, 8.63], [-14.12, 1.29, 8.62], [-14.11, 3.89, 10.14], [-10.61, 0.43, 10.15], [-12.91, 2.17, 10.15], [-10.55, 3.02, 11.66], [-12.98, 4.77, 11.67], [-11.76, 1.3, 11.69], [-11.76, 3.89, 13.17], [-12.97, 2.18, 13.18], [-10.56, 0.42, 13.19], [-12.9, 4.78, 14.7], [-10.61, 3.03, 14.73], [-14.12, 1.3, 14.71], [-14.15, 3.93, 16.22], [-10.62, 0.44, 16.21], [-12.93, 2.2, 16.18], [-10.62, 3.04, 17.67], [-12.86, 4.78, 17.66], [-11.66, 1.29, 17.84], [-7.06, 3.9, 7.0], [-8.04, 2.19, 7.29], [-6.07, 0.4, 7.28], [-8.22, 4.77, 8.63], [-5.9, 3.01, 8.63], [-9.41, 1.29, 8.62], [-9.41, 3.89, 10.14], [-5.91, 0.43, 10.15], [-8.21, 2.17, 10.15], [-5.84, 3.02, 11.66], [-8.27, 4.77, 11.67], [-7.06, 1.3, 11.69], [-7.06, 3.89, 13.16], [-8.27, 2.17, 13.18], [-5.85, 0.41, 13.17], [-8.2, 4.76, 14.7], [-5.92, 3.01, 14.71], [-9.41, 1.29, 14.7], [-9.38, 3.91, 16.24], [-5.89, 0.4, 16.14], [-8.18, 2.13, 16.16], [-5.98, 3.0, 17.73], [-8.04, 4.66, 17.7], [-7.01, 1.23, 17.71], [-2.36, 3.9, 7.0], [-3.34, 2.19, 7.29], [-1.36, 0.4, 7.28], [-3.51, 4.77, 8.63], [-1.19, 3.01, 8.63], [-4.71, 1.29, 8.62], [-4.7, 3.89, 10.14], [-1.2, 0.43, 10.15], [-3.5, 2.17, 10.15], [-1.14, 3.02, 11.66], [-3.57, 4.77, 11.67], [-2.35, 1.3, 11.69], [-2.36, 3.9, 13.14], [-3.56, 2.17, 13.17], [-1.15, 0.42, 13.17], [-3.5, 4.75, 14.7], [-1.21, 3.02, 14.66], [-4.7, 1.29, 14.67], [-4.71, 3.85, 16.25], [-1.21, 0.46, 16.17], [-3.5, 2.13, 16.18], [-1.29, 3.03, 17.6], [-3.35, 4.71, 17.62], [-2.4, 1.31, 17.82], [-16.47, 3.9, 7.0], [-17.45, 2.19, 7.29], [-15.48, 0.4, 7.28], [-17.63, 4.77, 8.63], [-15.31, 3.01, 8.63], [-0.0, 1.29, 8.62], [-0.0, 3.89, 10.14], [-15.32, 0.43, 10.15], [-17.62, 2.17, 10.15], [-15.25, 3.02, 11.66], [-17.68, 4.77, 11.67], [-16.47, 1.3, 11.69], [-16.46, 3.9, 13.16], [-17.67, 2.19, 13.16], [-15.25, 0.43, 13.18], [-17.61, 4.79, 14.68], [-15.33, 3.03, 14.71], [-0.0, 1.31, 14.68], [-0.02, 3.92, 16.18], [-15.35, 0.44, 16.21], [-17.62, 2.2, 16.15], [-15.41, 3.02, 17.73], [-17.61, 4.82, 17.62], [-16.58, 1.36, 17.75], [-6.77, 0.98, 31.29], [-8.65, 2.36, 31.4], [-8.65, 4.8, 31.4], [-8.65, 3.57, 29.32], [-6.77, 4.88, 29.47], [-6.77, 2.27, 29.47], [-6.77, 0.98, 27.49], [-8.65, 2.28, 27.48], [-8.65, 4.87, 27.48], [-8.65, 3.57, 25.57], [-6.77, 4.89, 25.57], [-6.77, 2.26, 25.57], [-6.77, 1.0, 23.63], [-8.66, 2.33, 23.6], [-8.64, 4.89, 23.67], [-8.69, 3.66, 21.73], [-6.78, 4.97, 21.63], [-6.8, 2.32, 21.68], [-6.9, 1.15, 19.71], [-8.69, 2.69, 19.43], [-8.82, 5.1, 19.97], [-10.53, 0.98, 31.29], [-12.41, 2.36, 31.4], [-12.41, 4.8, 31.4], [-12.41, 3.57, 29.32], [-10.53, 4.88, 29.47], [-10.53, 2.27, 29.47], [-10.53, 0.98, 27.49], [-12.41, 2.28, 27.48], [-12.41, 4.87, 27.48], [-12.41, 3.57, 25.57], [-10.53, 4.89, 25.57], [-10.53, 2.26, 25.57], [-10.52, 0.99, 23.66], [-12.41, 2.28, 23.67], [-12.41, 4.89, 23.72], [-12.41, 3.62, 21.9], [-10.58, 5.02, 21.68], [-10.56, 2.34, 21.7], [-10.66, 1.24, 19.71], [-12.93, 2.44, 18.83], [-12.39, 4.78, 20.03], [-14.29, 0.98, 31.29], [-16.17, 2.36, 31.4], [-16.17, 4.8, 31.4], [-16.18, 3.57, 29.32], [-14.3, 4.88, 29.47], [-14.29, 2.27, 29.47], [-14.3, 0.98, 27.49], [-16.18, 2.28, 27.48], [-16.18, 4.87, 27.48], [-16.18, 3.57, 25.57], [-14.3, 4.89, 25.57], [-14.3, 2.26, 25.57], [-14.3, 0.97, 23.68], [-16.17, 2.26, 23.67], [-16.18, 4.84, 23.66], [-16.15, 3.51, 21.8], [-14.3, 4.87, 21.75], [-14.22, 2.25, 21.72], [-14.22, 0.95, 19.87], [-16.18, 2.08, 19.9], [-16.02, 4.62, 19.7], [-18.06, 0.98, 31.29], [-1.12, 2.36, 31.4], [-1.12, 4.8, 31.4], [-1.12, 3.57, 29.32], [-18.06, 4.88, 29.47], [-18.06, 2.27, 29.47], [-18.06, 0.98, 27.49], [-1.12, 2.28, 27.48], [-1.12, 4.87, 27.48], [-1.12, 3.57, 25.57], [-18.06, 4.89, 25.57], [-18.06, 2.26, 25.57], [-18.06, 0.96, 23.68], [-1.12, 2.26, 23.67], [-1.13, 4.83, 23.62], [-1.11, 3.5, 21.75], [-18.04, 4.76, 21.82], [-18.04, 2.17, 21.71], [-18.03, 0.73, 19.96], [-1.03, 2.11, 19.89], [-1.07, 4.64, 19.53], [-3.0, 0.98, 31.29], [-4.88, 2.36, 31.4], [-4.88, 4.8, 31.4], [-4.89, 3.57, 29.32], [-3.0, 4.88, 29.47], [-3.0, 2.27, 29.47], [-3.01, 0.98, 27.49], [-4.89, 2.28, 27.48], [-4.89, 4.87, 27.48], [-4.89, 3.57, 25.57], [-3.0, 4.89, 25.57], [-3.0, 2.26, 25.57], [-3.01, 0.97, 23.64], [-4.89, 2.3, 23.63], [-4.89, 4.87, 23.63], [-4.9, 3.6, 21.72], [-2.99, 4.83, 21.71], [-3.01, 2.21, 21.65], [-2.98, 0.86, 19.81], [-4.84, 2.26, 19.83], [-5.05, 4.78, 19.59]], "relaxed_positions_A": [[-11.77, 3.9, 7.0], [-12.74, 2.19, 7.29], [-10.77, 0.4, 7.28], [-12.92, 4.77, 8.63], [-10.6, 3.01, 8.63], [-14.12, 1.29, 8.62], [-14.11, 3.89, 10.14], [-10.61, 0.43, 10.15], [-12.91, 2.17, 10.15], [-10.55, 3.02, 11.66], [-12.98, 4.77, 11.67], [-11.76, 1.3, 11.69], [-11.77, 3.89, 13.16], [-12.96, 2.16, 13.2], [-10.57, 0.41, 13.19], [-12.92, 4.77, 14.71], [-10.61, 3.0, 14.72], [-14.14, 1.29, 14.74], [-14.14, 3.91, 16.25], [-10.61, 0.41, 16.2], [-12.94, 2.16, 16.23], [-10.59, 2.99, 17.65], [-12.83, 4.72, 17.68], [-11.66, 1.25, 17.84], [-7.06, 3.9, 7.0], [-8.04, 2.19, 7.29], [-6.07, 0.4, 7.28], [-8.22, 4.77, 8.63], [-5.9, 3.01, 8.63], [-9.41, 1.29, 8.62], [-9.41, 3.89, 10.14], [-5.91, 0.43, 10.15], [-8.21, 2.17, 10.15], [-5.84, 3.02, 11.66], [-8.27, 4.77, 11.67], [-7.06, 1.3, 11.69], [-7.05, 3.89, 13.16], [-8.26, 2.18, 13.17], [-5.86, 0.41, 13.17], [-8.19, 4.76, 14.72], [-5.91, 3.0, 14.73], [-9.41, 1.29, 14.69], [-9.37, 3.9, 16.24], [-5.88, 0.41, 16.14], [-8.2, 2.14, 16.17], [-5.98, 3.02, 17.74], [-8.05, 4.67, 17.71], [-7.03, 1.25, 17.72], [-2.36, 3.9, 7.0], [-3.34, 2.19, 7.29], [-1.36, 0.4, 7.28], [-3.51, 4.77, 8.63], [-1.19, 3.01, 8.63], [-4.71, 1.29, 8.62], [-4.7, 3.89, 10.14], [-1.2, 0.43, 10.15], [-3.5, 2.17, 10.15], [-1.14, 3.02, 11.66], [-3.57, 4.77, 11.67], [-2.35, 1.3, 11.69], [-2.36, 3.9, 13.14], [-3.55, 2.18, 13.17], [-1.15, 0.42, 13.17], [-3.49, 4.77, 14.72], [-1.21, 3.02, 14.68], [-4.7, 1.29, 14.67], [-4.71, 3.87, 16.27], [-1.2, 0.45, 16.17], [-3.52, 2.15, 16.17], [-1.32, 3.05, 17.63], [-3.37, 4.74, 17.64], [-2.41, 1.31, 17.82], [-16.47, 3.9, 7.0], [-17.45, 2.19, 7.29], [-15.48, 0.4, 7.28], [-17.63, 4.77, 8.63], [-15.31, 3.01, 8.63], [-0.0, 1.29, 8.62], [-0.0, 3.89, 10.14], [-15.32, 0.43, 10.15], [-17.62, 2.17, 10.15], [-15.25, 3.02, 11.66], [-17.68, 4.77, 11.67], [-16.47, 1.3, 11.69], [-16.46, 3.9, 13.15], [-17.66, 2.19, 13.17], [-15.27, 0.42, 13.19], [-17.61, 4.8, 14.7], [-15.32, 3.01, 14.72], [-0.0, 1.31, 14.68], [-0.03, 3.91, 16.2], [-15.33, 0.43, 16.27], [-17.63, 2.22, 16.16], [-15.36, 2.98, 17.75], [-17.63, 4.84, 17.63], [-16.64, 1.39, 17.82], [-6.79, 1.04, 31.34], [-8.67, 2.42, 31.45], [-8.67, 4.85, 31.45], [-8.67, 3.63, 29.37], [-6.79, 4.94, 29.52], [-6.79, 2.33, 29.52], [-6.79, 1.04, 27.54], [-8.67, 2.33, 27.54], [-8.68, 4.93, 27.53], [-8.67, 3.63, 25.62], [-6.79, 4.95, 25.62], [-6.79, 2.32, 25.62], [-6.79, 1.06, 23.66], [-8.68, 2.41, 23.61], [-8.66, 4.94, 23.7], [-8.71, 3.76, 21.73], [-6.79, 5.03, 21.65], [-6.85, 2.38, 21.68], [-6.91, 1.17, 19.73], [-8.72, 2.72, 19.5], [-8.87, 5.19, 19.94], [-10.55, 1.04, 31.34], [-12.43, 2.42, 31.45], [-12.43, 4.85, 31.45], [-12.44, 3.63, 29.37], [-10.56, 4.94, 29.52], [-10.56, 2.33, 29.52], [-10.56, 1.04, 27.54], [-12.44, 2.33, 27.54], [-12.44, 4.93, 27.53], [-12.44, 3.63, 25.62], [-10.56, 4.95, 25.62], [-10.56, 2.32, 25.62], [-10.53, 1.06, 23.7], [-12.43, 2.36, 23.7], [-12.43, 4.96, 23.76], [-12.43, 3.71, 21.92], [-10.61, 5.1, 21.69], [-10.59, 2.42, 21.73], [-10.73, 1.32, 19.75], [-12.86, 2.46, 18.92], [-12.45, 4.93, 20.08], [-14.32, 1.04, 31.34], [-16.2, 2.42, 31.45], [-16.2, 4.85, 31.45], [-16.2, 3.63, 29.37], [-14.32, 4.94, 29.52], [-14.32, 2.33, 29.52], [-14.32, 1.04, 27.54], [-16.2, 2.33, 27.54], [-16.2, 4.93, 27.53], [-16.2, 3.63, 25.62], [-14.32, 4.95, 25.62], [-14.32, 2.32, 25.62], [-14.33, 1.03, 23.73], [-16.19, 2.32, 23.71], [-16.21, 4.89, 23.69], [-16.19, 3.57, 21.82], [-14.34, 4.94, 21.77], [-14.24, 2.31, 21.75], [-14.27, 1.03, 19.87], [-16.19, 2.16, 19.95], [-16.0, 4.66, 19.68], [-18.08, 1.04, 31.34], [-1.14, 2.42, 31.45], [-1.14, 4.85, 31.45], [-1.15, 3.63, 29.37], [-18.08, 4.94, 29.52], [-18.08, 2.33, 29.52], [-18.08, 1.04, 27.54], [-1.15, 2.33, 27.54], [-1.15, 4.93, 27.53], [-1.15, 3.63, 25.62], [-18.08, 4.95, 25.62], [-18.08, 2.32, 25.62], [-18.09, 1.01, 23.73], [-1.15, 2.32, 23.7], [-1.15, 4.87, 23.64], [-1.12, 3.54, 21.75], [-18.07, 4.84, 21.82], [-18.05, 2.2, 21.72], [-18.01, 0.78, 19.94], [-1.02, 2.11, 19.9], [-1.07, 4.67, 19.56], [-3.03, 1.04, 31.34], [-4.91, 2.42, 31.45], [-4.91, 4.85, 31.45], [-4.91, 3.63, 29.37], [-3.03, 4.94, 29.52], [-3.03, 2.33, 29.52], [-3.03, 1.04, 27.54], [-4.91, 2.33, 27.54], [-4.91, 4.93, 27.53], [-4.91, 3.63, 25.62], [-3.03, 4.95, 25.62], [-3.03, 2.32, 25.62], [-3.04, 1.02, 23.67], [-4.91, 2.37, 23.65], [-4.92, 4.9, 23.64], [-4.92, 3.63, 21.72], [-2.99, 4.88, 21.7], [-3.03, 2.25, 21.66], [-2.98, 0.92, 19.81], [-4.84, 2.26, 19.83], [-5.08, 4.8, 19.61]], "largest_force_eV_per_A": 0.051}, "run_times": ["structure search with the learned potential PET-MAD and D3 (201 atoms): 558 s on 16 vCPUs (AMD EPYC).", "r²SCAN+rVV10 relaxation of a slab in our DFT code, 5 runs (96 to 201 atoms): 228 to 1,931 s each on 16 vCPUs (Intel Xeon).", "r²SCAN+rVV10 single point of a slab in our DFT code, 5 runs (96 to 201 atoms): 81 to 774 s each on 16 vCPUs (Intel Xeon)."]}